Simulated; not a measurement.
{"series": "Capture at the levels of Ir_Si in 4H-SiC", "what_changes": "the charge", "about": "These values are gathered from the members' own records, and the series may have further members that aren't given here. A pair of members is compared in the methods that have both. The methods disagree on it if two put it in opposite orders, each by more than any stated margin, and it's otherwise too close to tell if one is within that margin. Signs are counted likewise. A percentage is null where the mean size is within the margin. Agreement between methods doesn't show that they're right.", "quantities": [{"quantity": "the level above the valence band, in eV", "methods_and_checks": ["DFT, in supercells of 120 to 224 sites, with the screened hybrid HSE06, r²SCAN with 1/ε∞ of exact exchange (DD-r²SCAN), the middle-range hybrid HISS and plain r²SCAN. Each has its own band edges and its own curves, along the line between the two charges' minima. A small v is a vacancy. HSE06's levels passed their lab check, missing 55 measured ones, mostly in Si, Ge and GaN, by 0.13 eV on average (10% of the gap), while HISS's and r²SCAN's failed it. HSE06's differences within a host missed by 0.14 eV, nearly their own mean size, its only three in oxides were about 0.4 eV too shallow, and no gate oxide or silicon nitride was checked."], "members": [{"member": "(+1/0)", "note": "It lies on the hexagonal site of Si.", "HSE06": 1.77, "DD-r²SCAN": 1.9, "HISS": 2.01, "r²SCAN": 1.45}, {"member": "(0/-1)", "note": "It lies on the hexagonal site of Si.", "HSE06": 2.3, "DD-r²SCAN": 2.46, "HISS": 2.58, "r²SCAN": 1.98}, {"member": "(-1/-2)", "note": "It lies on the hexagonal site of Si.", "HSE06": 2.8, "DD-r²SCAN": 2.93, "HISS": 3.09, "r²SCAN": 2.44}], "agreement": {"margin": 0.03, "all methods": {"on_each_member's_sign": {"agree": 3, "disagree": 0}, "on_each_pair's_order": {"agree": 3, "disagree": 0}}, "DD-r²SCAN against HSE06": {"on_each_member's_sign": {"agree": 3, "disagree": 0}, "on_each_pair's_order": {"agree": 3, "disagree": 0}, "mean_difference": 0.14, "mean_absolute_difference_as_percent_of_the_mean_size": 6.1, "mean_absolute_difference_in_changes_between_members_as_percent_of_their_mean_size": 2.9}, "HISS against HSE06": {"on_each_member's_sign": {"agree": 3, "disagree": 0}, "on_each_pair's_order": {"agree": 3, "disagree": 0}, "mean_difference": 0.27, "mean_absolute_difference_as_percent_of_the_mean_size": 11.8, "mean_absolute_difference_in_changes_between_members_as_percent_of_their_mean_size": 4.9}, "r²SCAN against HSE06": {"on_each_member's_sign": {"agree": 3, "disagree": 0}, "on_each_pair's_order": {"agree": 3, "disagree": 0}, "mean_difference": -0.333, "mean_absolute_difference_as_percent_of_the_mean_size": 14.6, "mean_absolute_difference_in_changes_between_members_as_percent_of_their_mean_size": 3.9}}}, {"quantity": "the mean of the two charges' relaxation energies, in eV", "methods_and_checks": ["DFT, in supercells of 120 to 224 sites, with the screened hybrid HSE06, r²SCAN with 1/ε∞ of exact exchange (DD-r²SCAN), the middle-range hybrid HISS and plain r²SCAN. Each has its own band edges and its own curves, along the line between the two charges' minima. A small v is a vacancy. These missed their lab check: 20 in HSE06, mostly in GaN, were too large by 0.17 eV on average (53% of their mean), as an offset and not a factor, though changes within a host were good to 28%."], "members": [{"member": "(+1/0)", "note": "It lies on the hexagonal site of Si.", "HSE06": 0.3, "DD-r²SCAN": 0.31, "HISS": 0.34, "r²SCAN": 0.28}, {"member": "(0/-1)", "note": "It lies on the hexagonal site of Si.", "HSE06": 0.29, "DD-r²SCAN": 0.3, "HISS": 0.33, "r²SCAN": 0.27}, {"member": "(-1/-2)", "note": "It lies on the hexagonal site of Si.", "HSE06": 0.29, "DD-r²SCAN": 0.29, "HISS": 0.32, "r²SCAN": 0.26}], "agreement": {"margin": 0.03, "all methods": {"on_each_member's_sign": {"agree": 3, "disagree": 0}, "on_each_pair's_order": {"agree": 0, "disagree": 0, "too_close_to_tell": 3}}, "DD-r²SCAN against HSE06": {"on_each_member's_sign": {"agree": 3, "disagree": 0}, "on_each_pair's_order": {"agree": 0, "disagree": 0, "too_close_to_tell": 3}, "mean_difference": 0.00667, "mean_absolute_difference_as_percent_of_the_mean_size": 2.3, "mean_absolute_difference_in_changes_between_members_as_percent_of_their_mean_size": null}, "HISS against HSE06": {"on_each_member's_sign": {"agree": 3, "disagree": 0}, "on_each_pair's_order": {"agree": 0, "disagree": 0, "too_close_to_tell": 3}, "mean_difference": 0.0367, "mean_absolute_difference_as_percent_of_the_mean_size": 12.5, "mean_absolute_difference_in_changes_between_members_as_percent_of_their_mean_size": null}, "r²SCAN against HSE06": {"on_each_member's_sign": {"agree": 3, "disagree": 0}, "on_each_pair's_order": {"agree": 0, "disagree": 0, "too_close_to_tell": 3}, "mean_difference": -0.0233, "mean_absolute_difference_as_percent_of_the_mean_size": 8.0, "mean_absolute_difference_in_changes_between_members_as_percent_of_their_mean_size": null}}}, {"quantity": "the classical barrier to capturing an electron, in eV, where the level is in the gap and the curves give one under 2.5", "methods_and_checks": ["DFT, in supercells of 120 to 224 sites, with the screened hybrid HSE06, r²SCAN with 1/ε∞ of exact exchange (DD-r²SCAN), the middle-range hybrid HISS and plain r²SCAN. Each has its own band edges and its own curves, along the line between the two charges' minima. A small v is a vacancy. These missed their lab check: half of 16 in HSE06 were 0.12 to 2.3 eV where the measured activation energy is under 0.09, so a high one doesn't show that the real capture is slow."], "members": [{"member": "(+1/0)", "note": "It lies on the hexagonal site of Si. HSE06's, DD-r²SCAN's, HISS's and r²SCAN's rest on an extended curve."}, {"member": "(0/-1)", "note": "It lies on the hexagonal site of Si. HSE06's, DD-r²SCAN's, HISS's and r²SCAN's rest on an extended curve."}, {"member": "(-1/-2)", "note": "It lies on the hexagonal site of Si.", "HSE06": 0.0, "DD-r²SCAN": 0.07, "HISS": 0.06, "r²SCAN": 0.01}]}]}